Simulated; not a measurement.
{"property": "binding of a point defect to a dislocation", "host": "Si", "host_structure": "diamond-cubic", "dislocation": "90° Shockley partial", "burgers_vector": "1/6⟨112⟩, 2.22 Å long", "line": "⟨110⟩", "glide_plane": "{111}", "form": "glide set, with the single-period reconstruction, which in r²SCAN lies 0.06 eV/Å above the lowest form found", "defect": "Mg in place of Si", "series": ["Substitutes for Si, and its vacancy, at the 90° Shockley partial (single period) in Si, by defect", "Mg in place of Si at the dislocations of Si, by dislocation", "Substitutional Mg at the 90° Shockley partial (single period) in diamond-cubic elements, by host"], "definition": "The defect's energy in the perfect crystal less that at its best place found at the core, each over the same cell without it, so that a positive value means attraction. The defect is defined by the atoms added and removed, and may take any shape. The main value has the Fermi level at the middle of each method's own gap, and on each side the charge that HSE06 makes stable there, among those found. The cores' own bands keep their filling.", "cell": "A periodic cell of 576 atoms, 15.4 Å long along the line, has two straight dislocations of opposite sign, joined by a ribbon of intrinsic stacking fault. Each lies 19 Å from the nearest other, and the cell was strained to cancel its mean stress, except along the line. One dislocation takes the defect.", "method": "Plane-wave PAW DFT in our DFT code, at 0 K, with no vibrations or spin–orbit coupling. Every run has a cutoff of 330 eV (the middle of its fade, and below the program's default for many elements) and Gaussian smearing of 0.01 eV. r²SCAN relaxed the structures, at its own lattice. The values in HSE06 and a dielectric-dependent r²SCAN hybrid (8.5% exact exchange, which is 1/ε∞ in r²SCAN) are single points on those. Each supercell's energy follows our DFT code's search for lower electronic states, magnetic ones included. The reference is a perfect supercell of 576 atoms with the same length along the line. Forces are under 0.02 eV/Å, at the k-point (¼, ¼, ¼). Charged cells have Kumagai and Oba's correction, with r²SCAN's static permittivity (a mean of 11.7), and the two cells are aligned by the potential at the atoms farthest from the cores. A charge counts only where our own test finds its carriers bound to the defect, and not spread through the cell or along a core. A carrier that only a hybrid's own relaxation would trap is missed.", "search": "At the core the learned potential PET-MAD made 64 relaxations, from unlike sites and from random leaps. At each charge of the main search another learned potential relaxed 44 starts. DFT relaxed 17 structures: the lowest of those and some sites picked for their strain or bonding, and at other charges its own lowest and some with a bond opened. The perfect crystal was searched likewise, with 7 in DFT.", "known_errors": "This kind of calculation missed its small check against measurements. In Si, r²SCAN binds neutral O 44% and neutral B 90% more strongly than measured, and neutral Au 53% more weakly, though measurements average over sites. A weaker check of sites, mostly against images of nitride alloys, passed with 9 of 10: in eight cases in GaN, AlN and diamond (four from one experiment) r²SCAN puts the solute on the observed side of the core, as its size alone would, and in GaN it picks the dislocation that gathers more Al, but not the one that gathers more Mg. Binding energies in other hosts, and the charge levels, are unchecked. In 15 repeats, a cell with 1.8 times the atoms changed r²SCAN's binding by 0.025 eV (3%) on average, and by up to 0.08 eV (20%) for a charged dopant in GaAs. In 5, a longer line changed it by 0.016 eV (1%) on average. In 29 random cases, two searches from different seeds, one twice as wide and neither with exchanges of atoms, gave main values within 0.05 eV in 25. For a vacancy and an interstitial in SiC they differed by 0.6 and 0.7 eV (19 and 66%). In 6 cases the energy at some charge differed by over 0.1 eV, so the other charges and the levels are less sure. On 67 bindings in 14 semiconductors, r²SCAN in VASP differed by 0.024 eV (2%) on average, and at most by 0.18 eV (43%), for Cu in InP. That leaves out five in which VASP ended in another spin state, and those in which it gave no value. In 58 tests of r²SCAN, PBEsol and RPBE on small cells, these settings gave forces within 0.5% of those at 600 eV with the default cores.", "charge": {"at_the_core": 0, "in_the_perfect_crystal": -1}, "binding_energy_eV": {"r²SCAN": 1.44, "HSE06": 1.56, "dielectric-dependent r²SCAN hybrid": 1.47}, "agreement": "All find attraction. They span 0.12 eV, or 8% of their mean size.", "second_code": {"about": "r²SCAN single points on the same structures and k-points, in VASP at 520 eV with its own PAW files and from the same starting moments, with the charge −1 on both sides.", "binding_eV": {"VASP": 1.24, "our DFT code": 1.25}}, "by_charge": {"+2": {"r²SCAN at the core": "leaves holes in a band", "r²SCAN in the perfect crystal": "leaves holes in a band"}, "+1": {"r²SCAN at the core": "not calculated", "r²SCAN in the perfect crystal": "4 Si at 2.59 Å, 3.0 μB"}, "0": {"r²SCAN at the core": "6 Si at 2.47–3.00 Å, 0.0 μB", "r²SCAN in the perfect crystal": "4 Si at 2.52–2.60 Å, 2.0 μB", "binding_eV": {"r²SCAN": 1.55, "HSE06": 1.69}}, "−1": {"r²SCAN at the core": "5 Si at 2.52–3.12 Å, 1.0 μB", "r²SCAN in the perfect crystal": "4 Si at 2.51–2.62 Å, 1.0 μB", "binding_eV": {"r²SCAN": 1.25, "HSE06": 1.26}}, "−2": {"r²SCAN at the core": "5 Si at 2.56–3.01 Å, 0.0 μB", "r²SCAN in the perfect crystal": "4 Si at 2.50–2.51 Å, 0.0 μB", "binding_eV": {"r²SCAN": 1.23, "HSE06": 1.23}}}, "charge_levels": {"about": "Transitions between the charges that count, in eV above the perfect crystal's valence edge, so with no shallow, hydrogen-like ones. HSE06 has only the charges that r²SCAN makes stable in or near its gap, at the core or in the crystal. The core's are given only within the window in which the clean core stays neutral, as judged by the clean array's bands and by opening a bond to trap two carriers.", "r²SCAN": {"crystal's_gap": 0.77, "in_the_perfect_crystal": {"+1/0": 0.08, "0/−1": 0.28, "−1/−2": 0.6}, "window": [0.08, 0.59], "at_the_core": "none found", "binding_eV_with_the_Fermi_level_at_the_window's_ends": [1.55, 1.25]}, "HSE06": {"crystal's_gap": 1.15, "in_the_perfect_crystal": {"+1/0": 0.24, "0/−1": 0.45, "−1/−2": 0.81}, "window": [0.1, 0.98], "at_the_core": {"0/−2": 0.86}, "binding_eV_with_the_Fermi_level_at_the_window's_ends": [1.55, 1.23]}}, "by_place": {"about": "r²SCAN's binding at each unlike place that it relaxed, with the charge 0 there and in the perfect crystal.", "columns": ["x from the core's middle (Å)", "y", "the clean site's volume (% over the crystal's)", "nearest atoms", "binding (eV)"], "rows": [[1.0, -0.5, -1.2, "6 Si at 2.47–3.00 Å, with 0 μB, for 2 in the crystal", 1.55], [-0.8, -0.5, 0.0, "6 Si at 2.47–3.00 Å, with 0 μB, for 2 in the crystal", 1.5], [-1.8, 0.7, 1.1, "4 Si at 2.48–2.79 Å, with 0 μB, for 2 in the crystal", 1.27], [1.9, 0.3, 0.8, "5 Si at 2.56–3.01 Å, with 0 μB, for 2 in the crystal", 1.01], [0.5, 3.4, 6.3, "4 Si at 2.56–2.66 Å, with 0 μB, for 2 in the crystal", 0.82], [-8.3, 9.9, 0.0, "4 Si at 2.53–2.59 Å", 0.08, "between the dislocations"], [-0.3, -3.9, -6.1, "5 Si at 2.42–2.98 Å, with 0 μB, for 2 in the crystal", 0.0]]}, "structures_in_r²SCAN": {"about": "Of the main states. Atoms are given in Å from the guest, with z along the line, and at the core y normal to {111}. The crystal's nearest neighbours are 2.36 Å apart. A Löwdin charge depends on its basis, and suits only a comparison of the two places.", "clean_core": {"period_ang": 3.85, "in_7.70_ang_of_line": {"rings_of_3_4_5_or_7_atoms": {"5": 2, "7": 6}, "atoms_without_their_four_usual_neighbours": {}}, "shortest_and_longest_bonds_ang": {"Si–Si": [2.31, 2.45]}, "least_and_greatest_bond_angle_deg": [97, 134]}, "at_the_core": {"ang_from_the_core's_middle": 1.1, "side": "level with its middle", "clean_site's_Voronoi_volume_percent_over_the_crystal's": -1.2, "clean_site's_neighbours": {"Si": 4}, "electron's_potential_energy_at_the_clean_site_over_the_far_atoms'_eV": -0.08, "nearest_atoms": "6 Si at 2.47–3.00 Å", "ang_off_its_site": 0.67, "host_atoms_that_moved_over_0.3_bonds": 0, "Lowdin_charge_e": 1.42, "moment_added_to_the_cell_muB": 0.0, "atoms": ["Mg 0.00 0.00 0.00", "Si 1.53 1.06 -1.62", "Si 0.73 -2.41 0.12", "Si -1.90 0.00 1.88", "Si 0.73 0.82 2.49", "Si -2.84 0.84 -0.18", "Si -1.95 -0.11 -2.27", "Si 0.32 -0.06 -3.22", "Si -1.41 -3.22 0.01", "Si -2.37 -2.33 1.94", "Si 0.90 3.30 -1.82", "Si 0.76 3.18 2.09", "Si 3.23 0.07 2.16", "Si -2.43 -2.38 -1.93", "Si -0.35 3.96 0.10", "Si 3.66 0.14 -1.70", "Si 1.79 -3.20 -1.76", "Si 1.71 -3.12 2.10", "Si -2.66 3.21 0.00"]}, "in_the_perfect_crystal": {"nearest_atoms": "4 Si at 2.51–2.62 Å", "ang_off_its_site": 0.02, "host_atoms_that_moved_over_0.3_bonds": 0, "Lowdin_charge_e": 1.37, "moment_added_to_the_cell_muB": 1.0, "guest's_Hirshfeld_moment_muB": 0.1, "charge_correction_eV": 0.06, "atoms": ["Mg 0.00 0.00 0.00", "Si 0.03 2.51 -0.04", "Si -2.35 -0.87 -0.05", "Si 1.23 -0.87 2.02", "Si 1.25 -0.88 -2.13", "Si 0.03 -0.02 3.84", "Si -3.35 -0.03 1.89", "Si -1.09 3.17 1.89", "Si -0.01 0.01 -3.88", "Si 3.38 0.00 -1.93", "Si -1.11 3.19 -1.94", "Si 1.12 -3.20 -1.93", "Si -3.38 -0.02 -1.94", "Si 2.24 3.20 -0.01", "Si -2.27 -3.18 -0.01", "Si 3.38 -0.02 1.96", "Si 1.15 -3.18 1.96"]}}, "run_times": ["r²SCAN relaxation of the host alone in the dipole's cell, with a search for lower electronic states, in our DFT code (576 atoms): 340 s on 32 vCPUs (AMD EPYC).", "a search of a defect's sites and shapes, with the learned potential PET-MAD, 2 runs (576 atoms): 223 to 282 s each on 16 vCPUs (AMD EPYC, Intel Xeon).", "r²SCAN relaxation of the defect in the dipole's cell, with a search for lower electronic states, in our DFT code, 17 runs (576 atoms): 29 to 141 s each on one H100.", "relaxations with a learned potential, and not DFT, 9 runs (576 atoms): 3 to 13 s each on one shared H100.", "r²SCAN relaxation of the host after the guest has left, in the dipole's cell, with a search for lower electronic states, in our DFT code (576 atoms): 29 s on one H100.", "HSE06 single point of the defect in the dipole's cell, with a search for lower electronic states, in our DFT code, 3 runs (576 atoms): 49 to 53 s each on one H100.", "HSE06 single point of the host alone in the dipole's cell, with a search for lower electronic states, in our DFT code (576 atoms): 47 s on one H200.", "r²SCAN relaxation of carriers that the clean core traps, in the dipole's cell, with a search for lower electronic states, in our DFT code, 2 runs (576 atoms): 328 to 1,663 s each on 32 vCPUs (AMD EPYC).", "dielectric-dependent r²SCAN hybrid single point of the defect in the dipole's cell, with a search for lower electronic states, in our DFT code (576 atoms): 65 s on one H100.", "dielectric-dependent r²SCAN hybrid single point of the host alone in the dipole's cell, with a search for lower electronic states, in our DFT code (576 atoms): 59 s on one H200.", "r²SCAN relaxation of the host alone in the perfect supercell, with a search for lower electronic states, in our DFT code (576 atoms): 321 s on 32 vCPUs (AMD EPYC).", "r²SCAN relaxation of the defect in the perfect supercell, with a search for lower electronic states, in our DFT code, 5 runs (576 atoms): 412 to 10,316 s each on 32 vCPUs (AMD EPYC, Intel Xeon).", "r²SCAN relaxation of the defect in the perfect supercell, with a search for lower electronic states, in our DFT code, 2 runs (576 atoms): 183 to 462 s each on one H100.", "HSE06 single point of the defect in the perfect supercell, with a search for lower electronic states, in our DFT code, 4 runs (576 atoms): 52 to 184 s each on one H100.", "HSE06 single point of the host alone in the perfect supercell, with a search for lower electronic states, in our DFT code (576 atoms): 47 s on one H100.", "dielectric-dependent r²SCAN hybrid single point of the defect in the perfect supercell, with a search for lower electronic states, in our DFT code (576 atoms): 73 s on one H100.", "dielectric-dependent r²SCAN hybrid single point of the host alone in the perfect supercell, with a search for lower electronic states, in our DFT code (576 atoms): 56 s on one H200."]}